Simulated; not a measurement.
{"property": "migration barrier of a dopant or an impurity", "host": "Au", "host_structure": "fcc", "guest": "Ru", "defect": "Ru on a site of Au, paired with a vacancy of Au", "definition": "The highest point of the lowest path that was found on which the guest can travel without end in at least one direction, counted from the defect's lowest form (a form is a relaxed local minimum). As for diffusion in equilibrium, the path needn't pass through that form, though a guest that starts there has to get out of it first. Only paths on which the vacancy stays within 4.2 Å of the guest's site count, so the path has any way that the vacancy needs round the guest as well as their exchange. It leaves out the energy to form the vacancy.", "method": "Plane-wave PAW DFT in our DFT code, on the host's r²SCAN lattice, with the supercell fixed and all atoms free. Forms were relaxed from many starts and joined by climbing-image elastic bands, in r²SCAN at 420 eV, in 108 sites with 2×2×2 k-points. In all it took 8 relaxations and 7 bands in r²SCAN. r²SCAN's barrier is from single points on the deciding structures, at 520 eV with 4×4×4 k-points. The moments were free, from one start in which none was reversed. There is no zero-point, thermal, spin–orbit or added dispersion term.", "known_errors": "r²SCAN missed 10 measured activation energies of solutes in Cu and Al by 0.23 eV on average (at worst 0.56 too low). No other host was checked. The search can miss a lower form or path. A second one, with other random starts and twice the effort, moved 3 of 97 barriers by over 0.1 eV. VASP, on the same structures, came within 0.02 eV of 18 r²SCAN barriers of closed-shell defects in hosts with a gap, on average, and 0.11 at worst.", "migration_barrier_eV": {"r2SCAN": 1.1}, "r2SCAN_barrier_is_for_travel": "in all three dimensions", "highest_hop_in_which_the_guest_moves": {"top_over_the_lowest_form_eV": {"r2SCAN": 1.1}, "top_over_its_own_lower_end_in_r2SCAN_as_relaxed_eV": 0.94}, "diffusion_by_thermal_vacancies": {"about": "The activation energy is the formation energy, less the binding (positive if they attract), plus the migration barrier, all in r²SCAN.", "r2SCAN_vacancy_formation_eV": 0.46, "r2SCAN_binding_of_the_lowest_pair_eV": 0.02, "r2SCAN_activation_energy_eV": 1.55}, "directions": {"about": "These are r²SCAN's as relaxed, and those by extent count from form A. Directions and planes are in the conventional cell, and stand for their equivalents, which together may span more dimensions than one path does. All but the lowest had a lighter search, and so are upper bounds.", "r2SCAN_barriers_by_extent_of_travel_eV": {"in all three dimensions": 1.09}}, "path": {"about": "Structures and energies here are r²SCAN's as relaxed, before the final single points, and energies count from form A. A letter stands for all of a form's copies by symmetry, and a hop may be taken either way. Up to five of the lowest forms are listed, with those on the path. Other atoms than those named may lie well off their sites.", "forms": {"A": {"r2SCAN_energy_eV": 0.0, "is": "Ru on a site of Au, with a site of Au empty 4.1 Å from its own. Nearest to the guest are 12 Au at 2.86 to 2.89 Å."}, "B": {"r2SCAN_energy_eV": 0.15, "is": "Ru on a site of Au, with a site of Au empty 2.9 Å from its own. Nearest to the guest are 11 Au at 2.82 to 2.90 Å."}}, "hops": [{"hop": 1, "between": ["B", "A"], "largest_moves": "Au by 2.8 Å", "r2SCAN_energies_along_it_eV": [0.15, 0.24, 0.45, 0.57, 0.51, 0.35, 0.11, 0.0]}, {"hop": 2, "between": ["B", "B"], "largest_moves": "Ru by 2.9 Å", "r2SCAN_energies_along_it_eV": [0.15, 0.29, 0.73, 1.09, 0.98, 0.73, 0.29, 0.15], "is_the_highest": true, "its_moments_or_occupations_change_on_the_way": true}], "a_sequence_of_hops_that_repeats": [1, 2, 1], "at_the_highest_saddle": "Nearest to the guest are 4 Au at 2.68 Å and 4 Au at 3.01 Å."}, "r2SCAN_as_relaxed_by_sites_in_the_supercell_eV": {"108": 1.08}, "structures": {"about": "The cells are the host's r²SCAN ones. The atoms are those within 4.5 Å of the guest, in Å from it, as r²SCAN relaxed them. The saddle needn't lie beside the lowest form.", "space_group": "Fm-3m (225)", "conventional_cell_ang": [[4.125, 0.0, 0.0], [0.0, 4.125, 0.0], [0.0, 0.0, 4.125]], "supercell_ang": [[0.0, 0.0, 12.374], [12.374, 0.0, 0.0], [0.0, 12.374, 0.0]], "lowest_form": ["Ru 0.00 0.00 0.00", "Au 0.01 -2.02 2.03", "Au 0.01 -2.02 -2.03", "Au 0.01 2.03 -2.03", "Au 0.01 2.03 2.03", "Au -2.06 -2.00 0.00", "Au -2.06 2.00 0.00", "Au -2.06 0.00 2.00", "Au -2.06 0.00 -2.00", "Au 2.06 -2.03 0.00", "Au 2.06 2.03 0.00", "Au 2.06 0.00 2.03", "Au 2.06 0.00 -2.03", "Au 0.03 -4.15 0.00", "Au 0.03 4.15 0.00", "Au 0.02 0.00 4.15", "Au 0.02 0.00 -4.15", "Au 4.19 0.00 0.00"], "highest_saddle": ["Ru 0.00 0.00 0.00", "Au 1.04 -1.04 -2.24", "Au 1.04 -1.04 2.24", "Au -1.04 1.04 -2.24", "Au -1.04 1.04 2.24", "Au -0.87 2.88 0.00", "Au -2.88 0.87 0.00", "Au 2.88 -0.87 0.00", "Au 0.87 -2.88 0.00", "Au 1.04 3.04 2.06", "Au 1.04 3.04 -2.06", "Au 3.04 1.04 2.06", "Au 3.04 1.04 -2.06", "Au -3.04 -1.04 2.06", "Au -3.04 -1.04 -2.06", "Au -1.04 -3.04 -2.06", "Au -1.04 -3.04 2.06", "Au 3.03 3.03 0.00", "Au -3.03 -3.03 0.00", "Au 1.05 1.05 -4.20", "Au 1.05 1.05 4.20", "Au -1.06 -1.06 4.20", "Au -1.06 -1.06 -4.20"]}, "warnings_in_any_run_including_those_set_aside": {"cutoff_below_recommended": "The cutoff of 420 eV is below the recommended 500 eV.", "neb_electronic_states": "The barrier may be based on energies from two different electronic states."}, "run_times": ["a stretch of the search, which is many r²SCAN relaxations and elastic bands, in our DFT code, 2 runs (107 atoms): 5,756 to 6,458 s each on 32 vCPUs (AMD EPYC, Intel Xeon).", "r²SCAN single point, at the higher cutoff and on the finer mesh, in our DFT code, 6 runs (107 atoms): 882 to 1,492 s each on 32 vCPUs (AMD EPYC, Intel Xeon).", "r²SCAN relaxation and single point of a cell without the pair, in our DFT code, 2 runs (107 to 108 atoms): 552 to 667 s each on 16 vCPUs (AMD EPYC).", "r²SCAN relaxation and single point of a cell without the pair, in our DFT code, 2 runs (108 atoms): 1,160 to 1,290 s each on 32 vCPUs (AMD EPYC, Intel Xeon)."]}